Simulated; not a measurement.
{"formula": "Co3FeO8", "space_group": "Cc", "property": "magnetic ground state among collinear orders", "method": {"name": "r²SCAN+U (U = 2.3 eV on Co and 2.5 eV on Fe)", "program": "dft", "known_error": "On oxides and halides with a U in our tests, it told rightly whether a magnet has a net moment or is an antiferromagnet in 158 of 184, missed measured ordered moments by 0.3 μB on average, and gave an order to 10 of 11 that really have none. Its competing phases and elements may have used any of our builds. Put on one zero, their energies agreed within 0.13 meV per atom in nine of ten, but about one magnetic run in fifty ended in another state."}, "notes": ["The moments are spins alone, and a site's is that within a sphere whose radius is about 0.4 of its atom's shortest bond.", "A label such as Co3 counts that element's sites, in the structure's order.", "In our tests on oxides, the gap in r²SCAN with a U missed measured ones by 0.5 eV on average, and was about as often too wide as too narrow.", "With a U, an order of the d orbitals can distort a crystal far more than it really does."], "caution": "Some of these results are doubtful; see the notes after them.", "structure": {"cell": {"a": 5.55, "b": 9.666, "c": 8.779, "beta": 91.7}, "sites": [["Co", "4a", 0, 0.0824, 0], ["Co", "4a", 0.0044, 0.4148, 0.4942], ["Co", "4a", 0.2461, 0.1673, 0.4991], ["Fe", "4a", 0.2505, 0.332, 0.2163], ["O", "4a", 0.0135, 0.0798, 0.6069], ["O", "4a", 0.0206, 0.2561, 0.3776], ["O", "4a", 0.2483, 0.0009, 0.8911], ["O", "4a", 0.2495, 0.3347, 0.6073], ["O", "4a", 0.2488, 0.4814, 0.3752], ["O", "4a", 0.2515, 0.1613, 0.1065], ["O", "4a", 0.4653, 0.261, 0.3759], ["O", "4a", 0.4979, 0.0842, 0.6044]], "relaxed_in": "r²SCAN+U (U = 2.3 eV on Co and 2.5 eV on Fe)", "starting_structure": "a calculated one from the Materials Project"}, "values": {"magnetic_order": "ferrimagnetic", "kind_of_order_is_decided_in_this_method": false, "net_moment_μB_per_formula_unit": 1.0, "magnetisation_T": 0.099, "site_moments_μB": {"Co3": -0.78, "Co1": -0.73, "Co2": -1.0, "Fe": 3.55, "O3": 0.06, "O4": 0.07, "O6": -0.05, "O1": -0.05, "O8": -0.08, "O5": -0.04, "O2": 0.06, "O7": -0.15}, "list_of_orders": [{"order": "the ground state's order (spins opposed in none of the Co–Co pairs at 2.78 Å, all of the Co–Fe pairs at 2.93 Å and none of the Co–Co pairs at 4.67 Å)", "energy_meV_per_magnetic_atom": -38}, {"order": "spins opposed in 1/3 of the Co–Co pairs at 2.78 Å, 5/6 of the Co–Fe pairs at 2.93 Å and 1/3 of the Co–Co pairs at 4.67 Å", "energy_meV_per_magnetic_atom": -36}, {"order": "spins opposed in 2/3 of the Co–Co pairs at 2.78 Å, 2/3 of the Co–Fe pairs at 2.93 Å and 2/3 of the Co–Co pairs at 4.67 Å", "energy_meV_per_magnetic_atom": -34}, {"order": "parallel spins (1.0 μB on Co)", "energy_meV_per_magnetic_atom": 0}]}, "ground_state": {"method": "r²SCAN+U", "program": "dft", "energy_above_hull_meV_per_atom": 206}, "notes_on_the_results": {"notes": ["By their coarse meshes of k-points, the list's energies can be several meV off.", "The crystal's relaxation began in space group P6_3mc with 24 atoms in the primitive cell, and didn't keep that symmetry.", "The magnetic order is undecided, since the states that were compared may fill their orbitals differently. The values are for the one that ends lowest. Spins are parallel out to 2.83 Å, and opposed in all of the Co1–Fe pairs at 2.93 Å and in all of the Co2–Fe pairs at 2.94 Å.", "This is the lowest state found from 40 collinear starts. The list's distances and energies, per Co or Fe atom, are from rougher runs with fewer k-points, on the structure to which parallel spins first relaxed. With the two compared states relaxed and with the full k-points, this state lies 42 meV per Co or Fe atom below parallel spins. The list leaves out further states, from −32 up.", "This order drops a symmetry axis through the Fe ions, whose partly filled d level can then take a filling of its orbitals that parallel spins may have missed. So its difference from parallel spins may not be a coupling of the spins, and the order is in doubt.", "Parallel spins gain 15.2 meV per Co or Fe atom on leaving the crystal's symmetry, under which the electrons share a degenerate level's orbitals equally. That comes from filling some of those orbitals rather than others, together with the distortion, and mostly from the filling if the atoms hardly move. The comparison of the orders allows for it.", "The electrons with a U may settle in several states, and this is the lowest that a search found in this cell. The orbitals with a U have less symmetry than the starting structure, and the atoms were free to follow."]}}